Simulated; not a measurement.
{"formula": "C22H22Ag2N8O6S2", "space_group": "P-1", "property": "relaxed structure and formation energy", "method": {"name": "r²SCAN+rVV10", "program": "dft", "known_error": "On molecular and organic crystals with hydrogen in our tests, none with a Hubbard U, it put 14 formation energies 0.1 eV per atom below their measured enthalpies, and made volumes 5% too small, on average. Its competing phases and elements may have used any of our builds. Put on one zero, their energies agreed within 0.13 meV per atom in nine of ten, but about one magnetic run in fifty ended in another state."}, "notes": ["The hull is built from a list of measured and predicted phases of these elements, in the same method. Most of those were relaxed by a learned potential and then loosely by DFT, which in a few left the potential's cell as it was.", "In our tests the cohesive energies of 22 transition metals missed by 0.4 eV per atom on average, and a compound carries its elements' errors in proportion.", "The formation energy leaves out zero-point energy, which matters with so much hydrogen, and in our tests those of compounds rich in N–H bonds lay 0.06 to 0.19 eV per atom below their measured enthalpies.", "The cohesive energy is relative to free atoms, and not to free molecules.", "An organic compound can lie far above the hull and still keep, since its bonds change only over high barriers.", "The groups are judged by their atoms' distances, and leave out bonds to metals.", "A label such as C1 counts that element's sites, in the structure's order.", "The formation energy is relative to fcc Ag, graphite, O₂ molecules, N₂ molecules, H₂ molecules and orthorhombic S₈.", "Our list of phases has no other structure of this formula, so none was compared.", "r²SCAN+rVV10 puts Cu's and Ag's filled d levels too high, so such a compound's gap is typically 0.6 to 1.1 eV too narrow, and can close."], "values": {"formation_energy_eV_per_atom": -0.206, "energy_above_hull_meV_per_atom": 224, "cohesive_energy_eV_per_atom": 4.87, "band_gap_eV": 2.88, "gap_is_direct": false, "least_direct_gap_eV": 2.89, "density_g_per_cm3": 2.07, "volume_Å3_per_atom": 10.0, "magnetic_order": "none", "covalent_groups_of_non_metals_per_formula_unit": {"C10H6O6S2": 1, "C3H4N2": 4}, "dimensions_of_bonding": 0, "is_polar": false, "nearest_neighbours_Å": {"N–H": 1.02, "C–H": 1.07, "C–N": 1.33, "C–C": 1.37, "O–S": 1.46, "Ag–N": 2.1}, "neighbours": {"Ag": "2 N at 2.10 and 2.11 Å (177° apart) and 1 O at 2.74 Å [AgN₂O, flat, with angles of 88, 94 and 177°]", "C1": "3 C (2 at 1.42 and 1 at 1.44 Å)", "C2, C6 and C8": "1 H at 1.08 Å and 2 C at 1.37 to 1.42 Å (C–C–C 120 to 121°)", "C3, C7, C9 and C10": "1 H at 1.07 to 1.08 Å, 1 C at 1.37 Å and 1 N at 1.37 to 1.38 Å (C–C–N 106 to 109°)", "C4 and C11": "1 H at 1.08 Å and 2 N at 1.33 to 1.34 Å (N–C–N 110°)", "C5": "2 C at 1.37 and 1.42 Å (121° apart) and 1 S at 1.78 Å", "O1 and O3": "1 S at 1.46 to 1.47 Å", "O2": "1 S at 1.46 Å and 1 Ag at 2.74 Å (S–O–Ag 125°)", "N1 and N4": "2 C at 1.33 to 1.38 Å (106 to 107° apart) and 1 Ag at 2.10 to 2.11 Å", "N2 and N3": "1 H at 1.02 to 1.03 Å and 2 C at 1.34 to 1.37 Å (C–N–C 108°)", "H1, H2, H3, H4, H6, H7, H9, H10 and H11": "1 C at 1.07 to 1.08 Å", "H5": "1 N at 1.02 Å, facing 1 O at 2.03 Å (N–H···O 152°)", "H8": "1 N at 1.03 Å, facing 1 O at 1.75 Å (N–H···O 164°)", "S": "3 O (2 at 1.46 and 1 at 1.47 Å) and 1 C at 1.78 Å"}, "shortest_distances_of_other_pairs_Å": {"Ag–C": 3.06}, "lowest_mixture_of_other_formulas": [{"formula": "NH4CH2O2N", "space_group": "Ibam", "share_of_atoms": 0.532, "formation_energy_eV_per_atom": -0.731, "structure_is_from": "the Materials Project"}, {"formula": "C", "share_of_atoms": 0.296}, {"formula": "C3H6N6", "space_group": "P2_1/c", "share_of_atoms": 0.054, "formation_energy_eV_per_atom": -0.23}, {"formula": "Ag2S", "space_group": "P2_1/c", "share_of_atoms": 0.048, "formation_energy_eV_per_atom": -0.107, "structure_is_from": "the Materials Project"}, {"formula": "(NH4)2S5", "space_group": "P2_1/c", "share_of_atoms": 0.04, "formation_energy_eV_per_atom": -0.3, "structure_is_from": "the Materials Project"}, {"formula": "(NH4)2S", "space_group": "Fm-3m", "share_of_atoms": 0.03, "formation_energy_eV_per_atom": -0.377, "structure_is_from": "OQMD"}], "energy_above_that_mixture_meV_per_atom": 224}, "structure": {"cell": {"a": 8.431, "b": 8.784, "c": 10.114, "alpha": 63.76, "beta": 77.18, "gamma": 67.69}, "sites": [["Ag", "2i", 0.2237, 0.4576, 0.2207], ["C", "2i", 0.0171, 0.9684, 0.4422], ["C", "2i", 0.1048, 0.092, 0.5798], ["C", "2i", 0.1422, 0.4817, 0.6114], ["C", "2i", 0.1479, 0.2983, 0.8419], ["C", "2i", 0.174, 0.9701, 0.3537], ["C", "2i", 0.2546, 0.0903, 0.4923], ["C", "2i", 0.2295, 0.696, 0.8472], ["C", "2i", 0.2894, 0.0288, 0.379], ["C", "2i", 0.3077, 0.3705, 0.6346], ["C", "2i", 0.3855, 0.6101, 0.7952], ["C", "2i", 0.4325, 0.7583, 0.8979], ["O", "2i", 0.0859, 0.9536, 0.1274], ["O", "2i", 0.2987, 0.6924, 0.2871], ["O", "2i", 0.3706, 0.963, 0.1184], ["N", "2i", 0.0431, 0.4354, 0.7419], ["N", "2i", 0.2622, 0.7892, 0.9111], ["N", "2i", 0.3082, 0.2554, 0.7806], ["N", "2i", 0.4887, 0.3497, 0.1727], ["H", "2i", 0.0793, 0.1388, 0.6674], ["H", "2i", 0.0899, 0.5897, 0.511], ["H", "2i", 0.1125, 0.2249, 0.9553], ["H", "2i", 0.1012, 0.702, 0.841], ["H", "2i", 0.173, 0.8684, 0.9604], ["H", "2i", 0.347, 0.1368, 0.51], ["H", "2i", 0.4073, 0.0294, 0.3099], ["H", "2i", 0.4164, 0.1621, 0.8346], ["H", "2i", 0.4231, 0.3662, 0.5625], ["H", "2i", 0.417, 0.5229, 0.7383], ["H", "2i", 0.4931, 0.8145, 0.9402], ["S", "2i", 0.236, 0.8873, 0.2114]], "relaxed_in": "r²SCAN+rVV10", "before_relaxation": {"source": "a measured one from the Crystallography Open Database", "space_group": "P-1", "cell": {"a": 8.649, "b": 9.02, "c": 10.262, "alpha": 65.29, "beta": 76.31, "gamma": 66.79}, "sites": [["Ag", "2i", 0.2212, 0.4659, 0.2097], ["C", "2i", 0.019, 0.9687, 0.4427], ["C", "2i", 0.0963, 0.0956, 0.5773], ["C", "2i", 0.1423, 0.4747, 0.628], ["C", "2i", 0.1465, 0.3, 0.8461], ["C", "2i", 0.1719, 0.9738, 0.353], ["C", "2i", 0.2415, 0.0954, 0.4902], ["C", "2i", 0.2424, 0.701, 0.8351], ["C", "2i", 0.2798, 0.0346, 0.3777], ["C", "2i", 0.3032, 0.3703, 0.6468], ["C", "2i", 0.3971, 0.6132, 0.7907], ["C", "2i", 0.4305, 0.7583, 0.8957], ["O", "2i", 0.0921, 0.9648, 0.1255], ["O", "2i", 0.2847, 0.7052, 0.281], ["O", "2i", 0.3743, 0.9513, 0.1272], ["N", "2i", 0.0433, 0.4312, 0.7528], ["N", "2i", 0.2653, 0.7925, 0.9009], ["N", "2i", 0.3038, 0.2606, 0.7855], ["N", "2i", 0.4837, 0.3513, 0.1707], ["H", "2i", 0.0719, 0.1383, 0.6508], ["H", "2i", 0.1041, 0.5637, 0.5423], ["H", "2i", 0.1136, 0.2427, 0.9413], ["H", "2i", 0.14, 0.6994, 0.823], ["H", "2i", 0.187, 0.8607, 0.9392], ["H", "2i", 0.3162, 0.1363, 0.5058], ["H", "2i", 0.3798, 0.0355, 0.319], ["H", "2i", 0.3907, 0.1797, 0.8272], ["H", "2i", 0.3953, 0.3729, 0.5783], ["H", "2i", 0.4199, 0.5397, 0.7415], ["H", "2i", 0.4789, 0.8053, 0.9338], ["S", "2i", 0.2346, 0.8913, 0.2108]]}}, "measured": ["Measured at an unlisted temperature: a = 8.649 Å, b = 9.020 Å, c = 10.262 Å, α = 65.29°, β = 76.31° and γ = 66.79° (Liu and Deng, Acta Crystallographica E, 2008; COD 2217991). The relaxed volume is 6.9% smaller. In the measured cell, the relaxed fractional coordinates put every atom but H within 0.16 Å of its measured place, and every H within 0.34 Å. A measured place of H is often rough, above all where it was found with X-rays, which hardly see H and put it too near the atom that it is bonded to."], "notes_on_the_results": {"notes": ["DFT reaches this structure both by itself and after a learned potential has taken the relaxation's first steps. No distortion of lower symmetry was looked for, except any that an order of spins or orbitals brings, so the crystal may be unstable against one.", "Its volume ends 7% smaller than in the measured structure from which it began. The calculation leaves out thermal and zero-point expansion.", "Through its 1 O and 2 N, Ag shares a corner with 1 S. Through its 3 O, S shares a corner with 1 Ag. That count leaves out C.", "The strongest bonds, judged by their lengths, form separate C₁₀H₆O₆S₂ and AgC₆N₄H₈ groups, and the shortest contact between those is O–H at 1.75 Å. Between atoms other than H it is Ag–O at 2.74 Å.", "No moments survive from a start with parallel spins.", "The band gap is indirect, from the zone-boundary point k = (0, 0.5, 0.5) to the zone-boundary point k = (0, 0.5, 0). The least direct gap lies at the zone-boundary point k = (0, 0.5, 0). Here k is in the reciprocal axes of the conventional cell."]}, "run_times": {"relaxation_and_ground_state": ["The learned potential PET-MAD, first guess at the structure, which DFT may not use (62 atoms): 50 s on 4 vCPUs (AMD EPYC).", "r²SCAN+rVV10 single point, 2 runs (62 atoms, 18 k-points, spin-polarised): 11 to 13 s each on 16 vCPUs (AMD EPYC).", "r²SCAN+rVV10 relaxation, 3 runs (62 atoms): from 17 s (12 k-points, 12 steps) to 33 s (18 k-points, 13 steps) on 16 vCPUs (AMD EPYC), summing to 72 s.", "r²SCAN+rVV10 single point with band energies, 2 runs (62 atoms, 18 k-points): 17 s (bands at 62 k-points) and 64 s (bands at 97 k-points) on 16 vCPUs.", "Together these used 51 vCPU-minutes."]}}